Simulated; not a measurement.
{"formula": "LiCaP", "space_group": "Pnma", "property": "relaxed structure and formation energy", "method": {"name": "r²SCAN", "program": "dft", "known_error": "On compounds other than oxides and halides in our tests, it missed measured formation enthalpies by 0.06 eV per atom and volumes by 1.6% on average. Its competing phases and elements may have used any of our builds. Put on one zero, their energies agreed within 0.13 meV per atom in nine of ten, but about one magnetic run in fifty ended in another state."}, "notes": ["A learned potential took the relaxation's first steps, and DFT finished it. No distortion of lower symmetry was looked for, except any that an order of spins or orbitals brings, so the crystal may be unstable against one.", "The hull is built from a list of measured and predicted phases of these elements, in the same method. Most of those were relaxed by a learned potential and then loosely by DFT, which in a few left the potential's cell as it was.", "The formation energy is relative to bcc Li, fcc Ca and black P (measured enthalpies usually start from red P or else from white P, which lies higher).", "The relaxed crystal is itself among the listed phases, one from the Materials Project.", "The gap in r²SCAN is typically 20 to 30% too narrow, by our tests."], "structure": {"cell": {"a": 7.057, "b": 4.191, "c": 7.711}, "sites": [["Li", "4c", 0.1465, 0.25, 0.0677], ["Ca", "4c", 0.0151, 0.25, 0.6967], ["P", "4c", 0.2688, 0.25, 0.3971]], "relaxed_in": "r²SCAN", "before_relaxation": {"source": "a calculated one from the Materials Project", "space_group": "Pnma", "cell": {"a": 7.056, "b": 4.178, "c": 7.773}, "sites": [["Li", "4c", 0.1434, 0.25, 0.0644], ["Ca", "4c", 0.018, 0.25, 0.694], ["P", "4c", 0.2683, 0.25, 0.3947]]}}, "values": {"formation_energy_eV_per_atom": -1.2, "energy_above_hull_meV_per_atom": 0, "cohesive_energy_eV_per_atom": 3.55, "band_gap_eV": 1.66, "gap_is_direct": true, "least_direct_gap_eV": 1.66, "density_g_per_cm3": 2.27, "volume_Å3_per_atom": 19.0, "magnetic_order": "none", "dimensions_of_bonding": 3, "is_polar": false, "nearest_neighbours_Å": {"Li–P": 2.55, "Ca–P": 2.92}, "neighbours": {"Li": "4 P (2 at 2.55 and 2 at 2.68 Å) [LiP₄ tetrahedron, angles 103 to 114°]", "Ca": "5 P (1 at 2.92, 2 at 2.99 and 2 at 3.02 Å) and 3 Li (2 at 3.00 and 1 at 3.01 Å) [1 more P at 3.58 Å]", "P": "4 Li (2 at 2.55 and 2 at 2.68 Å) and 5 Ca (1 at 2.92, 2 at 2.99 and 2 at 3.02 Å)"}, "shortest_distances_of_other_pairs_Å": {"Li–Li": 3.12, "Ca–Ca": 3.62}, "lowest_mixture_of_other_formulas": [{"formula": "Li4CaP2", "space_group": "R-3m", "share_of_atoms": 0.583, "formation_energy_eV_per_atom": -0.966, "structure_is_by_analogy": true}, {"formula": "Ca3P2", "space_group": "C2/m", "share_of_atoms": 0.417, "formation_energy_eV_per_atom": -1.334, "structure_is_from": "OQMD"}], "energy_above_that_mixture_meV_per_atom": -80}, "notes_on_the_results": {"notes": ["Through its 4 P, Li shares edges with 2 Li and 6 Ca, and corners with 8 Li (Li–P–Li 111 to 124°) and 8 Ca. Through its 5 P, Ca shares edges with 6 Li and 6 Ca, and corners with 8 Li and 8 Ca (Ca–P–Ca 135 to 136°).", "Only estimates put some other structures of this formula higher, so one may still be lower. They rest partly on a stored DFT result in the DFT code's r²SCAN+rVV10, shifted by a fit to the scale of the DFT code's r²SCAN, and partly on a structure that a learned potential relaxed, and DFT didn't. The nearest are in space groups P6_3/mmc and F-43m, and are estimated to lie about 25 and 100 meV per atom higher.", "No moments survive from a start with parallel spins.", "The band gap is direct, at Γ."]}, "run_times": {"relaxation_and_ground_state": ["r²SCAN single point, 2 runs (12 atoms): 6 s (54 k-points, spin-polarised) and 8 s (168 k-points) on 4 vCPUs (AMD EPYC).", "r²SCAN relaxation (12 atoms, 54 k-points, 6 steps): 9 s on 4 vCPUs (AMD EPYC 9R45).", "r²SCAN single point with band energies, 2 runs (12 atoms, 54 k-points): 10 s (bands at 68 k-points) and 11 s (bands at 15 k-points) on 4 vCPUs.", "Together these used 2.9 vCPU-minutes."]}}